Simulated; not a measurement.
{"formula": "Cu5ScS4", "space_group": "Immm", "property": "lattice thermal conductivity", "of": {"temperature_K": 300}, "method": {"name": "harmonic phonons by finite displacements in r²SCAN", "program": "Our DFT code for the forces and phonopy 4.13 for the interpolation, with our own scripts for the force constants and sums", "known_error": "In our tests of r²SCAN, 11 of 136 crystals with a measured structure had an imaginary mode, and in 7 crystals whose lowest mode was at 20i to 73i cm⁻¹, VASP's lay within 9 cm⁻¹ of it."}, "notes": ["Wavevectors q are in the reciprocal axes of the conventional cell.", "The remaining notes are on the crystal's structure and ground state.", "r²SCAN puts Cu's and Ag's filled d levels too high, so such a compound's gap is typically 0.6 to 1.1 eV too narrow, and can close."], "structure": {"cell": {"a": 3.73, "b": 6.817, "c": 12.391}, "sites": [["Cu", "2a", 0, 0, 0], ["Cu", "8l", 0, 0.2122, 0.3185], ["Sc", "2d", 0.5, 0, 0.5], ["S", "4h", 0, 0.2693, 0.5], ["S", "4j", 0.5, 0, 0.2846]], "relaxed_in": "r²SCAN", "starting_structure": "a calculated one from the Alexandria database"}, "values": {"conductivity_W_per_m_K": null}, "ground_state": {"method": "r²SCAN", "program": "our DFT code", "energy_above_hull_meV_per_atom": 97, "magnetic_order": "none"}, "notes_on_the_results": {"notes": ["No conductivity was calculated, since the Boltzmann equation needs every phonon to be real.", "There are imaginary modes at 3 of the 5 wavevectors that were calculated. The lowest calculated mode is 113i cm⁻¹ at q = (0, 1/2, 1/2). It has 88% of its kinetic energy on S and 11% on Sc, and moves the atoms mostly along a. S moves furthest. So the crystal would distort at 0 K, unless zero-point motion prevents it. Heat can make such a structure stable, which harmonic phonons can't show."]}, "run_times": {"this_property": ["Our DFT code, r²SCAN single point (10 atoms, 384 k-points): 20 s on 4 vCPUs (AMD EPYC).", "Our DFT code, r²SCAN single point, 47 runs: from 15 s (10 atoms, 384 k-points) to 47 s (20 atoms, 192 k-points) on 16 vCPUs, summing to 24 min.", "Our DFT code, r²SCAN DFPT permittivity and Born charges with their ground state (10 atoms, 240 k-points, further k-points of its own for the field's response): 55 s on 16 vCPUs (AMD EPYC).", "phonopy, phonon spectrum and thermal properties from given force constants (10 atoms): 3 s on 4 vCPUs (Intel Xeon).", "phonopy, phonon density of states from given force constants (10 atoms): 4 s on 4 vCPUs (AMD EPYC).", "Together these used 6.8 vCPU-hours."]}}